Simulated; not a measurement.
{"fragment": "cyclo[CH(CH2CH3)CH2CH2CH2CH2]", "formula": "C7H14", "face": "Ru(10-11)", "about": "Part of a network of reactions for the thermal atomic layer deposition of Ru on itself. The slab was cut from the crystal at rev-vdW-DF2's lattice (a = 2.711, c = 4.276 Å), and is 6.5 Å thick, with its lowest 50% of atoms held. In rev-vdW-DF2 its surface energy is 10% above that of the lowest face that was tried, (0001). In rev-vdW-DF2's tests of this slab with Cl, CO and an adatom, a finer k-mesh than the energies' moved an energy of adsorption by up to 0.02 eV (1.0%), a wider cell (where the site was the same) by 0.008 eV (0.4%), and more held layers by 0.09 eV (4.8%), where the percentages are of those energies' mean size.", "method": "Plane-wave PAW DFT. rev-vdW-DF2 made the structures and vibrations, from starts that learned potentials proposed, and r²SCAN+rVV10, optB88-vdW and RPBE are single points on those structures. optB88-vdW is close kin to rev-vdW-DF2, so their agreement shows little, and RPBE has no dispersion, so it binds large fragments too weakly. A star marks what is adsorbed. Each fragment is alone in its cell on a clean face, where a film that grows is crowded and rough. Energies are electronic, with no zero-point energy unless they say so. The slab is Ru56, with its lowest 28 atoms held, in a cell of 0.93 nm² by 25 Å, with a dipole correction. Its k-mesh is 2×2 shifted for structures and 3×3 for energies, which are extrapolated from a Gaussian smearing of 0.2 eV. Each energy had a search for lower electronic states. rev-vdW-DF2's also tested for a magnet, and the other methods have spin only where it found one. Free molecules and solids were relaxed in rev-vdW-DF2 too, in cells and meshes of their own, and each method has one cutoff for them and the slab. Atoms count as bonded within 1.22 times the sum of their covalent radii plus 0.1 Å, and hollows of different stacking aren't told apart. Wavenumbers are with the slab held still, so by the reduced mass the stretch of a bond to one of its atoms is too low, by up to about half where that atom is much the lighter.", "search": "The learned potential PET-MAD relaxed 112 starts, which were made by docking it at random sites. It then tried 96 changes to the lowest. Another learned potential relaxed 144 more starts. DFT relaxed 5 of the proposed structures.", "known_errors": ["Against 9 binding energies of H, O and small molecules on Ru, Rh and Ir, derived from measurements, the mean absolute error was 0.33 eV (29% of the mean size) in rev-vdW-DF2, 0.49 (43%) in r²SCAN+rVV10, 0.33 (29%) in optB88-vdW and 0.29 (25%) in RPBE. In rev-vdW-DF2, all of them were too strong. RPBE's error is mostly that of NH₃ and two alkanes, which it binds too weakly or not at all. In rev-vdW-DF2, 7 differences between them of over 0.2 eV (0.61 on average) were 25% off, and 100% had the right sign. So rev-vdW-DF2 missed our pass mark (0.2 eV and 25%, with differences under 50% off and 85% right in sign). Trends between faces are barely tested. No measured case had a halogen, a precursor or a large ligand, or was on Mo or a compound.", "A random 75 early fragments were searched again, about three times as hard and from another seed. In rev-vdW-DF2 that found a state over 0.1 eV lower (3% of a mean formation energy) in 6 of them, by at most 0.8 eV. The larger ones among them had had about 50 to 65 starts on PET-MAD, where later ones have 112."], "adsorption_energy_eV": {"reaction": "cyclo[CH(CH2CH3)CH2CH2CH2CH2](g) → cyclo[CH(CH2CH3)CH2CH2CH2CH2]*", "rev-vdW-DF2": -0.92, "r²SCAN+rVV10": -1.12, "optB88-vdW": -1.03, "RPBE": 0.31, "range": "1.43 eV, 169% of their mean size (0.20 eV without RPBE)", "signs": "differ, but only by RPBE's"}, "formation_energy_eV": {"reaction": "7 CH4(g) → cyclo[CH(CH2CH3)CH2CH2CH2CH2]* + 7 H2(g)", "rev-vdW-DF2": 3.72, "r²SCAN+rVV10": 4.15, "optB88-vdW": 3.62, "RPBE": 5.97, "range": "2.35 eV, 54% of their mean size (0.53 eV without RPBE)", "signs": "agree"}, "desorption": {"about": "Whole, by detailed balance with an ideal gas, assuming that every collision sticks with no barrier, on 15 sites a nm². It may react sooner. The adsorbate's atoms vibrate harmonically on a rigid slab, with imaginary modes and those under 50 cm⁻¹ raised to that, which understates the entropy of what is loosely bound.", "°C": [200, 300, 400], "rev-vdW-DF2_zero_point_change_on_adsorbing_eV": -0.09, "free_energy_of_adsorption_at_10_Pa_eV": {"rev-vdW-DF2": [0.28, 0.54, 0.79], "r²SCAN+rVV10": [0.07, 0.33, 0.58], "optB88-vdW": [0.16, 0.42, 0.67]}, "log10_rate_constant_per_s": {"rev-vdW-DF2": [6.9, 8.6, 9.7], "r²SCAN+rVV10": [4.7, 6.8, 8.2], "optB88-vdW": [5.7, 7.6, 8.9], "range": [2.2, 1.8, 1.5]}, "unbound_at_this_structure_or_too_weakly_bound_for_a_rate_in": ["RPBE"]}, "in_rev-vdW-DF2": {"bonded": "no bond to the slab", "bonds_to_the_slab_Å": "none, and the nearest contact is 2.03 Å", "own_bonds_Å": {"C1–C5": 1.52, "C5–C8": 1.52, "C8–H9": 1.14, "C8–C10": 1.53, "C10–C13": 1.53, "C13–C16": 1.54, "C8–C19": 1.54, "C16–C19": 1.55}, "bader_charge_e": 0.01, "bader_charges_e": {"C1": 0.02, "C5": 0.06, "C8": 0.05, "C10": 0.03, "C13": 0.04, "C16": 0.03, "C19": 0.03}, "work_function_eV": {"clean": 5.2, "with_it": 4.27}, "largest_move_of_a_slab_atom_Å": 0.02, "wavenumbers_cm-1": "26 42 51 64 75 87 110 158 185 221 252 385 425 519 598 722 737 782 833 876 892 906 923 947 980 1015 1023 1081 1085 1125 1144 1160 1182 1198 1216 1237 1248 1264 1281 1309 1318 1323 1358 1380 1413 1416 1425 1430 1443 2517 2633 2713 2902 2910 2919 2922 2940 2964 2965 2972 2978 2998 3024", "poses_and_their_eV_above_it_on_the_structures_mesh": [["no bond to the slab", 0.0], ["no bond to the slab", 0.05]], "structure_Å": "C1 0.00 0.00 3.25; H2 -0.55 0.93 3.46; H3 0.98 0.04 3.75; H4 0.24 0.00 2.15; C5 -0.80 -1.24 3.61; H6 -1.81 -1.18 3.17; H7 -0.94 -1.28 4.71; C8 -0.16 -2.55 3.17; H9 -0.11 -2.52 2.03; C10 -0.92 -3.82 3.54; H11 -1.15 -3.80 4.62; H12 -1.87 -3.93 2.99; C13 0.08 -4.94 3.23; H14 -0.13 -5.89 3.75; H15 0.02 -5.19 2.14; C16 1.48 -4.35 3.54; H17 2.19 -4.61 2.74; H18 1.88 -4.77 4.48; C19 1.28 -2.82 3.65; H20 1.36 -2.49 4.70; H21 2.02 -2.25 3.07"}, "run_times": ["a search for a fragment's poses with the learned potential PET-MAD (77 atoms): 553 s on 16 vCPUs (AMD EPYC).", "relaxations with a learned potential, and not DFT (77 atoms): 37 s on one shared H100.", "rev-vdW-DF2 relaxation of a slab, 6 runs (56 to 77 atoms): 27 to 333 s each on 16 vCPUs (AMD EPYC, Intel Xeon).", "rev-vdW-DF2 single point on a slab, with a search for lower electronic states, 3 runs (56 to 77 atoms): 19 to 386 s each on 16 vCPUs (AMD EPYC).", "r²SCAN+rVV10 single point on a slab, with a search for lower electronic states, 2 runs (56 to 77 atoms): 107 to 256 s each on 16 vCPUs (AMD EPYC, Intel Xeon).", "optB88-vdW single point on a slab, with a search for lower electronic states, 2 runs (56 to 77 atoms): 68 to 86 s each on 16 vCPUs (Intel Xeon).", "RPBE single point on a slab, with a search for lower electronic states, 2 runs (56 to 77 atoms): 29 to 138 s each on 16 vCPUs (AMD EPYC, Intel Xeon).", "rev-vdW-DF2 force constants of an adsorbate by finite differences in the DFT code, 4 runs (77 atoms): 435 to 1,113 s each on 16 vCPUs (AMD EPYC, Intel Xeon)."]}